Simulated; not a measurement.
{"title": "A matched pair for the selective deposition of Ru: Ru(PhEt)(Et-chd), with no inhibitor, on Ru(0001) and on Ta₂O₅", "precursor": "Ru(PhEt)(Et-chd) [(1-ethyl-1,4-cyclohexadiene)(ethylbenzene)ruthenium]", "co-reactant": "H₂ [hydrogen]", "series": ["Selective deposition: each precursor, with no inhibitor, on two surfaces. The first is bare Ru(0001), and the second is amorphous Ta₂O₅ with 4.7 OH per nm²", "Selective deposition: Ru(PhEt)(Et-chd) [(1-ethyl-1,4-cyclohexadiene)(ethylbenzene)ruthenium], with no inhibitor, on two surfaces. The first is bare Ru(0001), and the second is each member in turn"], "method": "Plane-wave PAW DFT, on periodic slabs. Learned potentials quenched any glass and proposed the poses and paths, and r²SCAN+rVV10 refined the lowest, so it gives the structures, bond lengths and charges. The other functionals' energies are single points on those structures, with hybrids only where the slab has a gap. A lower pose or path may exist, and only a few sorts of first reaction were searched.", "known_errors": "Such calculations failed our test of whether they predict a measured selectivity. A kinetic rule, which we fixed beforehand, turned their energies into a call of growth on one surface, on the other, or with no selectivity. It was right for 22 of 50 published cases (44%), where always saying “no selectivity” is right for 25. Of the 25 selective cases it got 6 and had 3 backwards, and it called 9 of the other 25 selective. Where all the functionals agreed it was right for 19 of 38. On 24 further cases it got 11, as does that same guess. This tests the slabs, the energies and that rule together, and says nothing of any one energy's accuracy. The simpler comparisons of rates that are given here weren't tested themselves, and neither they nor the methods' agreement should be read as a forecast of whether or where a film grows. Each surface is one small, ideal patch, which is taken to stay as it is. A rate is that of the most reactive site that was found, however scarce, so a face with few such sites can seem as reactive as one with many. Steps, grain boundaries, dirt, later reactions, the precursor's decomposition in the gas and the growth of nuclei are left out, so a ratio of first steps' rates isn't a film's selectivity. This method's transition states missed our check against measurements: r²SCAN+rVV10 put 18 of 19, mostly of small molecules on silicon and metals, lower against the gas than experiments do, and was off by 0.38 eV on average (76% of their mean size, or 3.7 decades in a rate at 250 °C), and rev-vdW-DF2 by 0.30 eV (59%). A second check judged r²SCAN+rVV10's mean errors by pass marks that we fixed beforehand. Its measurements are mostly of small molecules, and its desorptions mostly of weakly bound ones, near 200 K. The 55 free-energy barriers to desorption from metals were 22% off, mostly too high, which passes, but is no better than guessing one value for all (rev-vdW-DF2 was 30% off, mostly too low, and misses). Without Au and Ag r²SCAN+rVV10's error is 32%, which would miss. The 31 on bare oxides and graphite were 18% off, which passes (rev-vdW-DF2 was 29% off, and misses). The 20 prefactors of desorption were 1.5 decades off, mostly too high, which only just passes, but is no better than guessing one value for all. The 16 free-energy barriers to a first reaction on metals were 26% off, mostly too low, which misses (rev-vdW-DF2 was 26% off, mostly too low, and misses). The 14 free-energy barriers to a layer's decomposition on metals were 51% off, mostly too high, which misses, and is no better than guessing one value for all (rev-vdW-DF2 was 50% off, and misses). The worst was four times too high, in a perfect layer that left its fragments no free site, and 3 more layers gave no value. The 10 chances that a precursor reacts at a collision were 4.2 decades off, too high in 8, which misses, and is no better than guessing one value for all (rev-vdW-DF2 was 4.0 decades off, too high in 8, and misses). About half of those references are our estimates from the dose that saturates a face, whereas the calculation is for its best site. The 12 chances that H₂ or CH₄ reacts at a collision with a metal were 1.6 decades off, too high in 12, which passes (rev-vdW-DF2 was 1.0 decades off, too high in 10, and passes). The 43 full layers' densities were 27% off, which misses. On metals the outcome was right for 42 of 43 molecules that react on heating, and 18 of 27 that leave whole, which misses. Another 5 of its slowest cases hadn't ended. No rate was checked for a precursor of Mo, Ru or Hf, on a native oxide, or for any precursor on a layer. The Ta₂O₅ slab isn't in its lowest form. The values here count from the slab as it was prepared, unless they say otherwise.", "definitions": "Energies are electronic ones, in eV, with no zero-point term. A binding energy, a top and a reaction energy count from the surface and the molecule apart, and are negative where they lie lower. A reaction's top is its highest saddle, or what stands in for one, and its products may lie higher still. Its barrier is that top above the whole molecule's bound state, as it's given. No barrier was searched between that state and the gas or a path's start, so the desorption barrier is taken as the binding's size. A reaction's values are those of the site where its path was followed, and its product may lie lower at another. A table of the fastest reaction's rates takes each method's own fastest at each temperature. A star marks what is bound to the surface, and ·H a molecule or ligand that has taken up a hydrogen.", "rates": {"about": "Rates are by transition-state theory, from each named method's energies on r²SCAN+rVV10's structures, with a value for each temperature. The spread is the range of the methods' logarithms. rev-vdW-DF2 and optB88-vdW are close kin, so their agreement shows little. Gases are ideal, with their translation, rigid rotation, symmetry number and spin. Calculated vibrations are r²SCAN+rVV10's harmonic ones, of the whole molecule and of the surface's light atoms that it engages. A small imaginary one counts as real, and any under 50 cm⁻¹ is raised to that. Estimated vibrations come from a rule of ours, which turns a gas's rigid motions into soft vibrations and is fitted to calculated ones, so their prefactors are only typical ones. On 919 calculated states, most of them outside that fit, it misses the free energy's thermal part by 12% on average (about 13-fold in a rate at 280 °C), and by far more with bulky ligands, so it's shifted to match a like calculated state where there is one. Where H₂ meets a precursor's fragment, the estimate for a top or an added product is instead the median of the like calculated ones, which misses those by 7% on average. Every site is taken to cover 0.2 nm², to match the calculated one, to ignore its neighbours and to trap each molecule that strikes it while it's empty. Desorption follows from that by detailed balance. “At once” marks a constant over kT/h, about 10¹³ s⁻¹, where this theory fails and no spread is given. A reaction's rate is how fast an unreacted site is converted for good, if that were its only reaction. A product can fall back until its by-product leaves, or until a further step uses it up, which is assumed to take a second. Only the time that a site spends unreacted is counted, so a rate can exceed that step's. An H atom that splits off an arriving molecule on a metal is assumed not to return. The rate includes the wait for a molecule, so it can't exceed the collisions, and methods that all reach that limit may still differ on the barrier. Tunnelling, other conformers and a weakly bound molecule's free gliding are left out, so the spread isn't the whole error. These are single steps on an ideal face, and not rates of growth.", "celsius": [150, 250, 350], "pressures_Pa": {"precursor": 10, "co-reactant": 100}}, "surfaces": {"Ru(0001)": {"is": "bare Ru(0001)", "work_function_eV": {"r²SCAN+rVV10": 5.15}}, "Ta₂O₅": {"is": "amorphous Ta₂O₅ with 4.7 OH per nm²", "note": "This is one patch of 1.3 nm² of one glass, whose sites differ from each other and from other patches'.", "slab's_band_edges_from_the_vacuum_eV": {"r²SCAN+rVV10": {"highest_filled": -6.63, "lowest_empty": -2.87}, "HSE06-D3(BJ)": {"highest_filled": -7.41, "lowest_empty": -2.54}}}}, "precursor_on_the_clean_surfaces": {"Ru(0001)": {"cell": "1.01 nm², 64 atoms before the gas, 3×3 k-points and 510 eV", "doubts": ["Some of these results are doubtful; see the notes after them."], "whole_molecule": {"shortest_distances_Å": {"its Ru to the face's Ru": 2.38, "its C to the face's Ru": 2.14}, "its_most_stretched_bond": "Ru–C, by 91%", "bader_charge_of_the_bound_molecule_e": -0.54, "binding_energy_eV": {"r²SCAN+rVV10": -3.4, "rev-vdW-DF2": -2.82, "optB88-vdW": -2.79, "spread": "0.61 eV (18%)"}, "vibrations": "calculated", "desorption": {"log10_prefactor_per_second_at_250_C": 18.6, "log10_rate_constant_per_second": {"r²SCAN+rVV10": [-23.3, -15.2, -9.8], "rev-vdW-DF2": [-16.3, -9.6, -5.1], "optB88-vdW": [-16.0, -9.3, -4.9], "spread": [7.3, 4.9]}}}, "fastest_reaction_by_r²SCAN+rVV10_at_250_C": {"equation": "Ru(PhEt)(Et-chd) → Ru(PhEt)* + Et-chd*", "doubts": ["Some of these results are doubtful; see the notes after them."], "sort": "scission of its Ru–Et-chd bond", "lengths_at_its_top_Å": {"Ru–C, parting": 2.86}, "bader_charge_of_the_gas's_atoms_at_its_end_e": -0.43, "barrier_eV": {"r²SCAN+rVV10": 1.29, "rev-vdW-DF2": 1.16, "optB88-vdW": 0.97, "spread": "0.32 eV (25%)"}, "top_eV": {"r²SCAN+rVV10": -2.11, "rev-vdW-DF2": -1.66, "optB88-vdW": -1.82, "spread": "0.45 eV (21%)"}, "reaction_energy_eV": {"r²SCAN+rVV10": -4.92, "rev-vdW-DF2": -4.2, "optB88-vdW": -4.24, "spread": "0.72 eV (15%)"}, "vibrations": "calculated", "log10_prefactor_per_second_at_250_C": 14.5, "notes_on_the_results": {"doubts": ["Its saddle is that of one stage of the reaction, and wasn't joined to the reactants and the product, so a higher one may lie on the way.", "On its path the molecule comes near its periodic image, so the values include that contact."]}}, "log10_rate_of_the_fastest_reaction_per_site_per_second": {"r²SCAN+rVV10": [-2.0, 1.2, 3.3], "rev-vdW-DF2": [-0.3, 2.5, 3.9], "optB88-vdW": [1.9, 3.9, 4.1], "spread": [3.9, 2.7, 0.8]}, "notes_on_the_results": {"doubts": ["The bound molecule comes within 2.3 Å of its periodic image, so its energy includes that contact.", "The bound molecule has a bond far longer than in the gas (Ru–C, by 91%), so it's only loosely called whole. Its binding, and the barriers that count from it, are those of a molecule that has already opened or partly come apart."]}}}, "co_reactant_on_the_clean_surface": {"Ru(0001)": {"cell": "1.01 nm², 64 atoms before the gas, 3×3 k-points and 510 eV", "doubts": ["Some of these results are doubtful; see the notes after them."], "whole_molecule": {"shortest_distances_Å": {"its H to the face's Ru": 1.7}, "its_most_stretched_bond": "H–H, by 28%", "bader_charge_of_the_bound_molecule_e": -0.07, "binding_energy_eV": {"r²SCAN+rVV10": -0.68, "rev-vdW-DF2": -0.51, "optB88-vdW": -0.43, "spread": "0.25 eV (37%)"}, "vibrations": "calculated", "desorption": {"log10_prefactor_per_second_at_250_C": 14.7, "log10_rate_constant_per_second": {"r²SCAN+rVV10": [7.1, 8.5, 9.5], "rev-vdW-DF2": [9.1, 10.2, 10.9], "optB88-vdW": [10.1, 11.0, 11.6], "spread": [3.0, 2.5, 2.1]}}}, "fastest_reaction_by_r²SCAN+rVV10_at_250_C": {"equation": "H₂ → H* + H*", "doubts": ["Some of these results are doubtful; see the notes after them."], "sort": "scission of its H–H bond", "lengths_at_its_top_Å": {"H–H, parting": 1.17}, "bader_charge_of_the_gas's_atoms_at_its_end_e": -0.56, "barrier_eV": {"r²SCAN+rVV10": 0.02, "rev-vdW-DF2": 0.03, "optB88-vdW": 0.04, "spread": "0.02 eV"}, "top_eV": {"r²SCAN+rVV10": -0.66, "rev-vdW-DF2": -0.48, "optB88-vdW": -0.38, "spread": "0.28 eV (42%)"}, "reaction_energy_eV": {"r²SCAN+rVV10": -1.38, "rev-vdW-DF2": -1.17, "optB88-vdW": -1.04, "spread": "0.34 eV (25%)"}, "vibrations": "calculated", "notes_on_the_results": {"doubts": ["By r²SCAN+rVV10 at 250 °C its H could return within a second, so its rate holds only if that H is carried off."]}}, "log10_rate_of_the_fastest_reaction_per_site_per_second": {"r²SCAN+rVV10": [6.3, 6.2, 6.2], "rev-vdW-DF2": [6.3, 6.2, 6.2], "optB88-vdW": [6.3, 6.2, 6.2], "spread": [0.0, 0.0, 0.0]}, "notes_on_the_results": {"doubts": ["The bound molecule has a bond far longer than in the gas (H–H, by 28%), so it's only loosely called whole."]}}}, "co_reactant_on_what_the_precursor_leaves_at_250_C": {"Ta₂O₅": {"the_fragment": "It's the product of Ru(PhEt)(Et-chd) → RuC₈H₁₂* + C₈H₁₀*, and then C₈H₁₀ leaves to the gas. The fragment is taken as given. By r²SCAN+rVV10 at 250 °C and 10 Pa it forms at 10^-4.6 s⁻¹ for each site. That first reaction has doubts of its own. An atom that is called the face's may be the fragment's.", "cell": "1.27 nm², 123 atoms before the gas, 1×1 k-points and 540 eV", "doubts": ["Some of these results are doubtful; see the notes after them."], "whole_molecule": {"shortest_distances_Å": {"its H to the face's Ru": 1.71}, "its_most_stretched_bond": "H–H, by 19%", "bader_charge_of_the_bound_molecule_e": -0.07, "binding_energy_eV": {"r²SCAN+rVV10": -0.19, "rev-vdW-DF2": -0.2, "optB88-vdW": -0.17, "HSE06-D3(BJ)": -0.34, "spread": "0.17 eV (89%)"}, "vibrations": "calculated", "desorption": {"log10_rate_constant_per_second": {"r²SCAN+rVV10": ["at once", "at once", "at once"], "rev-vdW-DF2": ["at once", "at once", "at once"], "optB88-vdW": ["at once", "at once", "at once"], "HSE06-D3(BJ)": [12.7, "at once", "at once"]}}}, "fastest_reaction_by_r²SCAN+rVV10_at_250_C": {"equation": "Ru(Et-chd)* + H₂ → Ru(H₂)* + Et-chd, with the co-reactant's H–H bond parted", "doubts": ["Some of these results are doubtful; see the notes after them."], "sort": "displacement of the fragment's Et-chd", "lengths_at_its_top_Å": {"Ru–C, parting": 3.03, "Ru–H, forming": 1.58}, "reaction_energy_with_the_by_product_in_the_gas_eV": {"r²SCAN+rVV10": 0.97, "rev-vdW-DF2": 0.94, "optB88-vdW": 1.1, "HSE06-D3(BJ)": 0.98, "ωB97M-V": 0.9, "spread": "0.20 eV (21%)"}, "vibrations": "calculated", "log10_prefactor_per_second_at_250_C": 13.3, "notes_on_the_results": {"doubts": ["Its saddle is that of one stage of the reaction, and wasn't joined to the reactants and the product, so a higher one may lie on the way."]}}, "other_reactions": [{"equation": "Ru(Et-chd)* + H₂ → RuH(Et-chd·H)*", "doubts": ["Some of these results are doubtful; see the notes after them."], "r²SCAN+rVV10": {"reaction_energy_eV": 0.5}, "notes_on_the_results": {"doubts": ["At 250 °C its product mostly falls back.", "Its path passes through a reacted state 0.9 eV below its product in r²SCAN+rVV10, in which the new bonds aren't yet those of the equation. The reaction may stop there, and that earlier step has no rate of its own here.", "A path with a saddle 0.27 eV lower was passed over, for its poorer product or its other stages."]}}], "notes_on_the_results": {"doubts": ["The face has rearranged under the bound molecule, in that 1 of its Ru–O bonds parted. The binding includes that, and no barrier to it was searched for."]}}}, "comparison": {"about": "These are calculated steps on ideal slabs, and no forecast of whether or where a film grows, even where the methods agree. A rule that we built on such steps called 22 of 50 published cases of selective deposition rightly (44%), where always saying “no selectivity” gets 25. What follows comes from the same states as the rates above. The precursor's uptake is how often an empty site gains it for at least a second. Where the bound molecule stays that long, every collision is assumed to count, less any that a calculated saddle before that state turns back. Otherwise it's the collisions times the chance of its likeliest reaction that leaves its central atom there. It has a range where a product can fall back or carry that atom off, or where the whole molecule, if it ignored its neighbours, would fill most sites but leaves within a second, as the further step that uses that state up takes a second or no time. Where r²SCAN+rVV10 has a by-product leave within that second, its calculated exit is the further step, and gives no range.", "log10_of_the_precursor's_uptake_on_Ru(0001)_over_that_on_Ta₂O₅": {"r²SCAN+rVV10": ["0.0 to 9.6", "0.1 to 8.7", "0.8 to 8.1"], "rev-vdW-DF2": ["1.5 to 11.6", "2.5 to 10.4", "3.2 to 9.5"], "optB88-vdW": ["0.0 to 6.6", "0.0 to 6.3", "0.0 to 6.1"], "spread": [5.0, 4.1, 3.4]}, "at_250_C": "By r²SCAN+rVV10, on Ru(0001) the precursor binds by 3.4 eV and stays, and is assumed to be taken up at every collision, which is an upper limit, as any barrier on its way in is left out. On Ru(0001) its bound state already has a bond far longer than in the gas, and so is partly reacted. On Ta₂O₅ the precursor is taken up by reacting (Ru(PhEt)(Et-chd) → RuC₈H₁₂* + C₈H₁₀*, and then C₈H₁₀ leaves to the gas), at about 10^-5 s⁻¹, or at about 10^4 s⁻¹ if the product of another path (O–H* + Ru(PhEt)(Et-chd) → O–Ru(PhEt)(Et-chd·H)* (one of its paths)), which can fall back, is used up at once. On Ta₂O₅ part of that reaction's way has no calculated top, so the rate may be too high. On Ta₂O₅ that reaction may have an easier way than the one that is given, so the rate may be too low. On Ta₂O₅ a reaction whose path wasn't found could be faster. Its calculated uptake is left undecided between the two by r²SCAN+rVV10 and optB88-vdW, but at least tenfold faster on Ru(0001) by rev-vdW-DF2."}}